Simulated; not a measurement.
{"formula": "CuInCr4Se8", "space_group": "F-43m", "property": "lattice thermal conductivity", "of": {"temperature_K": 300}, "method": {"name": "the phonons' Boltzmann equation with three-phonon, four-phonon and isotope scattering but none by spins, and wave-like tunnelling between branches, on forces from r²SCAN", "program": "The DFT code, phono3py 4.13 and FourPhonon 1.3, with our own scripts for the force constants", "known_error": "In our test of r²SCAN near 300 K on 44 crystals that are bonded in three dimensions, it lay typically 13% above single crystals' measured values and 50% above polycrystals', and one in ten was off by a factor of 2. None of those was a metal or a magnet, or held hydrogen."}, "notes": ["The crystal is taken as perfectly ordered, and any mixing of its elements on one kind of site, as in a solid solution, would usually lower the conductivity, and greatly if their masses differ widely.", "The conductivity is a mean over directions, for the perfect lattice as it is at 0 K, whether or not that survives to this temperature.", "The force constants were fitted to the forces in 56 randomly displaced supercells, without the long-range forces of Born charges, for which the crystal's gap in r²SCAN is too narrow.", "The forces are those of the ferromagnetic state that was calculated, at 0 K. Heat that the spins carry is left out, and so is their scattering of phonons. That scattering would lower the lattice's part, above all where the spins are disordered. In our test at 300 K, MnF₂, MnO and MnTe, and NiO and Fe₂O₃ with a U, came out at 0.7 to 1.4 times their measured conductivities, but Cr₂O₃ at 3.4 times.", "The strongest bonds set the cubic forces' share, which says little of a loosely held atom.", "The carriers' medians are weighted by the heat that each mode carries, and that of the free path needn't be the product of the other two. These medians follow whichever modes still carry the heat, so more scattering can raise them.", "Branches are counted from the lowest at each wavevector.", "The phonons' mesh has 729 wavevectors, and a listed mode's share of the heat is that of all its equivalent wavevectors together. The modes nearest Γ also stand for the longer waves that the mesh misses, so their shares, and those of the lowest frequencies, depend on the mesh.", "Tunnelling between branches is in the conductivity, and is left out of the shares of the heat and of the medians.", "The grains' walls are taken to scatter every phonon.", "An element's sites are numbered in the order in which the structure lists them.", "The heat capacity and the diffusivity too are the vibrations' alone.", "Wavevectors q are in the reciprocal axes of the conventional cell.", "The remaining notes are on the crystal's structure and ground state.", "r²SCAN can choose the wrong magnetic order, or give one to a crystal that really has none."], "caution": "The crystal's structure or ground state is in some doubt; see the notes after the results.", "values": {"conductivity_W_per_m_K": 7.3, "isotopically_pure_conductivity_W_per_m_K": 7.4, "conductivity_in_100_nm_grains_W_per_m_K": 3.7, "frequency_below_which_heat_is_carried_in_100_nm_grains_cm-1": {"50%": 55, "90%": 124}, "percent_of_heat_by_the_lowest_three_branches_in_100_nm_grains": 73, "lattice_thermal_diffusivity_mm2_per_s": 4.0, "isochoric_heat_capacity_MJ_per_m3_K": 1.81, "heat_carriers": {"median_free_path_nm": 85, "median_speed_km_per_s": 2.3, "median_lifetime_ps": 32, "percent_of_heat_capacity_that_carries_half_the_heat": 0.9}, "frequency_below_which_heat_is_carried_cm-1": {"50%": 44, "90%": 102}, "percent_of_heat_by_frequency_cm-1": {"0 to 20": 19, "20 to 40": 28, "40 to 60": 28, "60 to 80": 11, "80 to 100": 3, "100 to 120": 4, "120 to 140": 3, "over 140": 3}, "percent_of_heat_by_branch": {"1": 31, "2": 34, "3": 20, "4": 1, "5": 1, "6": 0, "7 to 42": 12}, "modes_that_carry_the_most_heat": [{"branch": 1, "at": "q = (1/9, 1/9, 1/9)", "equivalent_wavevectors": 8, "frequency_cm-1": 14, "speed_km_per_s": 2.2, "lifetime_ps": 280, "percent_of_heat": 5.6}, {"branch": 2, "at": "q = (1/9, 1/9, 1/9)", "equivalent_wavevectors": 8, "frequency_cm-1": 14, "speed_km_per_s": 2.2, "lifetime_ps": 280, "percent_of_heat": 5.6}, {"branch": 3, "at": "q = (1/9, 1/9, 1/9)", "equivalent_wavevectors": 8, "frequency_cm-1": 29, "speed_km_per_s": 4.7, "lifetime_ps": 59, "percent_of_heat": 5.1}, {"branch": 2, "at": "q = (2/9, 0, 0)", "equivalent_wavevectors": 6, "frequency_cm-1": 18, "speed_km_per_s": 2.6, "lifetime_ps": 220, "percent_of_heat": 4.1}, {"branch": 1, "at": "q = (2/9, 0, 0)", "equivalent_wavevectors": 6, "frequency_cm-1": 18, "speed_km_per_s": 2.6, "lifetime_ps": 220, "percent_of_heat": 4.1}, {"branch": 3, "at": "q = (1/3, 1/9, 1/9)", "equivalent_wavevectors": 24, "frequency_cm-1": 52, "speed_km_per_s": 4.3, "lifetime_ps": 20, "percent_of_heat": 3.0}, {"branch": 2, "at": "q = (1/3, 1/9, 1/9)", "equivalent_wavevectors": 24, "frequency_cm-1": 29, "speed_km_per_s": 2.4, "lifetime_ps": 62, "percent_of_heat": 2.8}, {"branch": 1, "at": "q = (1/3, 1/9, 1/9)", "equivalent_wavevectors": 24, "frequency_cm-1": 28, "speed_km_per_s": 2.5, "lifetime_ps": 51, "percent_of_heat": 2.6}], "heat_capacity_weighted_anharmonic_linewidth_percent_of_frequency": 0.92, "cubic_forces_at_classical_thermal_displacements_percent_of_harmonic": 17, "four_phonon_percent_of_heat_carrying_phonons_scattering": 7, "tunnelling_percent_of_conductivity": 3}, "structure": {"cell": {"a": 10.637}, "sites": [["Cu", "4a", 0, 0, 0], ["In", "4c", 0.25, 0.25, 0.25], ["Cr", "16e", 0.6295, 0.6295, 0.6295], ["Se", "16e", 0.3892, 0.3892, 0.3892], ["Se", "16e", 0.8667, 0.8667, 0.8667]], "relaxed_in": "r²SCAN", "starting_structure": "a calculated one from the Materials Project"}, "ground_state": {"method": "r²SCAN", "program": "dft", "energy_above_hull_meV_per_atom": 0, "magnetic_order": "ferromagnetic"}, "notes_on_the_results": {"notes": ["The conductivity would be 8% higher without four-phonon scattering, and 1% lower in the relaxation-time approximation.", "Our own correction for the longest sound waves, which phono3py's mesh samples poorly, gives 13% of the conductivity.", "Tunnelling isn't calculated again for the mean values without four-phonon scattering, with one isotope of each element and in grains, but is held at 0.20 W/(m K).", "By the fitted force constants, the lowest optical mode at Γ is 87 cm⁻¹, with 49% of its kinetic energy on In and 41% on Se (27% on Se1 and 15% on Se2); and the lowest mode of the waves that double the cell, at L, is 50 cm⁻¹, moving the atoms mostly across the wavevector, with 64% of its kinetic energy on Se (34% on Se1 and 30% on Se2), 21% on Cr and 12% on In.", "A separate calculation of its harmonic spectrum, by frozen waves, found no imaginary mode at its own wavevectors.", "The remaining notes are on the crystal's structure and ground state.", "The gap depends on the magnetic order: on the k-points of the final runs in r²SCAN, an order with opposed spins at +7.5 meV per Cr has a gap about 0.6 eV wider than the given order's.", "Calculated moments can open a gap as narrow as this crystal's in one that is really a metal, as r²SCAN's do in TaSe₂, though a real gap may also be wider."]}, "run_times": {"this_property": ["Drawing of randomly displaced supercells: 1 s on 4 vCPUs (AMD EPYC).", "r²SCAN single point, 60 runs (spin-polarised): from 62 s (42 atoms, 24 k-points) to 3.4 min (70 atoms, 30 k-points) on 16 vCPUs (AMD EPYC), summing to 2.0 h.", "phono3py and FourPhonon, phonon Boltzmann transport with three-phonon scattering and randomly sampled four-phonon processes, after a fit of force constants to given forces (14 atoms, 729 three-phonon q-points): 81 s on 16 vCPUs (AMD EPYC).", "Together these used 33 vCPU-hours."]}}